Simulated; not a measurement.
{"formula": "Sr2CaS3", "space_group": "P-3m1", "property": "orbital make-up of the electronic states", "method": {"name": "r²SCAN+rVV10, with Löwdin's projections of the states", "program": "our DFT code", "known_error": "In our tests on 61 crystals, our DFT code and VASP agreed within 0.05 eV on a centre and 1 point on a share nine times in ten, but another choice of orbitals often changes a share by 10 to 60% of itself, and typically moves a centre by 0.1 eV, or by 0.3 for an early metal's d and 0.7 for a metal's p."}, "notes": ["Our DFT code projects the states on free atoms' orbitals, made orthogonal by Löwdin's method, and our own script averages over energy, so counts and shares are approximate.", "A shell's centre is the mean energy of the middle 80% of its filled states, over all its element's atoms, and its marks are the means around their 10% and 90% points. Its count includes its share of the bonds, so a formally empty shell has one too.", "Energies are from the valence-band top, and states are counted down to −17 eV. A shell may have gaps between its marks, so its centre is a mean and needn't be a level. Weight in a distant band can pull a mark far out, and the centre too.", "The shares of the highest filled and the lowest empty state are means over any states that are degenerate with them. Those within 0.3 eV can differ, since a flatter band nearby can outweigh that state.", "The rest of the states lies in shells that aren't named, such as most elements' outer s, or in no orbital, as between the atoms. Most metals' empty p shells aren't projected on, so their neighbours' counts and shares take in part of that weight.", "The empty d shells of Sr and Ca are projected on for the shares, and not for the counts.", "The d shells of Sr and Ca are wide enough to take in part of the neighbours' states, so their weight in the filled states can be too high.", "The remaining notes are on the crystal's structure and ground state.", "The gap in r²SCAN+rVV10 is typically 20 to 30% too narrow, by our tests."], "values": {"filled_shells": {"S 3p": {"electrons_per_atom": 5.5, "centre_eV": -1.22, "lower_mark_eV": -2.2, "upper_mark_eV": -0.6}}, "shares_within_0.3_eV_of_the_valence_band_top_percent": {"S 3p": 93, "Sr 4d": 4, "Ca 3d": 1, "the rest": 2}, "shares_within_0.3_eV_of_the_conduction_band_bottom_percent": {"Sr 4d": 68, "Ca 3d": 26, "S 3p": 2, "the rest": 4}, "shares_of_the_highest_filled_state_percent": {"S 3p": 98, "the rest": 2}, "shares_of_the_lowest_empty_state_percent": {"Sr 4d": 70, "Ca 3d": 26, "the rest": 4}}, "structure": {"cell": {"a": 4.173, "c": 10.232}, "sites": [["Sr", "2d", "1/3", "2/3", 0.3278], ["Ca", "1a", 0, 0, 0], ["S", "1b", 0, 0, 0.5], ["S", "2d", "1/3", "2/3", 0.845]], "relaxed_in": "r²SCAN+rVV10", "starting_structure": "a calculated one from the Open Quantum Materials Database"}, "ground_state": {"method": "r²SCAN+rVV10", "program": "our DFT code", "energy_above_hull_meV_per_atom": 12, "magnetic_order": "none"}, "run_times": {"this_property": ["Our DFT code, r²SCAN+rVV10 single point with density of states, 2 runs (6 atoms, 147 k-points, 1,350-point k-mesh for the density of states): 7 to 8 s each on 16 vCPUs (AMD EPYC).", "Of these, the runs added for the analysis of the shells (methods run: r²SCAN+rVV10) used 2.1 vCPU-minutes.", "Of these, the runs added for the analysis of the band edges (methods run: r²SCAN+rVV10) used 1.9 vCPU-minutes.", "A calculation may also rest on runs that weren't added for it."]}}